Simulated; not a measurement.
{"material": "amorphous SiO₂/largely crystalline HfO₂ with an oxide layer of 50% B and 50% Ce", "family": "dipole layers between amorphous silica and largely crystalline hafnia", "design": {"dopant": "B", "codopant": "Ce", "share": 50}, "added_cations_1e14_per_cm2": {"B": 3.63, "Ce": 3.63}, "method": "Learned potentials made this structure. NEP89 quenched the two films, and PET-MAD relaxed them, and then, with every mass set to 25 u, melted the middle of the stack at 5000 K, held it at 3200 K for 4.5 ps, cooled it to 1400 K in 9 ps and then to 100 K, and relaxed it. r²SCAN at 500 eV (PAW, Γ point, dipole correction) then relaxed it for up to 12 steps, towards 0.12 eV/Å. Atoms tagged 0 stayed where the potentials put them, and those tagged 2 moved as one body. The undoped stacks' and crystalline oxides' values were calculated beforehand in the DFT code, with the same PAW files. A threshold shift is the vacuum step of a blank, which is the same stack with a layer of HfO₂, less this stack's.", "check_against_measurements": "This method missed its check: for six elements, differences between mean shifts were 0.32 V off, where 0.25 was allowed and predicting no change gives 0.44. That supports a large change's direction, and not its size. The other quantities are unchecked. No measured shift was compared for B. No measured shift was compared for Ce.", "limits": "There is no silicon channel, gate metal or fixed charge, and the layer was put at the interface by hand. The potentials have no explicit long-range electrostatics. PET-MAD's energies favour large dipoles more than r²SCAN's do, so it probably exaggerates differences between layers. The slab's free faces can set its gap. The melt's height is fixed by an assumed volume for each oxide, which the added thickness mostly repeats.", "note": "This is one small glass. Its step scatters from glass to glass by 0.6 to 1.2 V, depending on the layer, so only the mean of many is a prediction. A state's shares are as the DFT code divides it among the atoms, and another division would give other shares.", "zero_of_the_shifts": "The blank only adds HfO₂ to HfO₂, which should shift nothing, yet its vacuum step lies 0.26 ± 0.05 V from that of the stack with no layer, for an unknown cause. So the zero of these shifts is unsure by about that much, and those from the blank were mostly more negative than the measured ones.", "threshold_shift_of_all_cells_V": {"mean": -0.518, "standard_error": 0.064, "cells": 124, "mean_from_the_stack_with_no_layer": -0.257}, "r2SCAN": {"vacuum_step_hafnia_less_silica_eV": -0.759, "slab_gap_eV": 1.204, "highest_filled_state_shares": {"O": 0.77, "Si": 0.0, "Hf": 0.0, "Ce": 0.21, "B": 0.01}, "lowest_empty_state_shares": {"O": 0.04, "Si": 0.0, "Hf": 0.0, "Ce": 0.96, "B": 0.0}, "threshold_shift_V": -0.829, "largest_force_left_eV_per_angstrom": 0.723, "dopants": {"B": {"effective_coordination_number": 2.95, "oxygen_bond_angstrom": 1.373, "share_of_its_oxygens_on_Si": 0.0, "share_of_its_oxygens_on_Hf": 0.55}, "Ce": {"effective_coordination_number": 3.54, "oxygen_bond_angstrom": 2.094, "share_of_its_oxygens_on_Si": 0.0, "share_of_its_oxygens_on_Hf": 0.5}}, "Si_O_Si_bridges": 48, "oxygens_on_one_Si": 0, "O_O_bonds": 0}, "structure_from_the_learned_potentials": {"cell_angstrom": [10.5, 10.5, 29.0], "elements": "O Si O O Si O O O O O O O Si Si O O Si Si O O Si O O O O O O Si Si O Si Si O Si Si Si O Si O O O Si Si O O O O O Si Si O O Si Si O O O O O O Si O O O O Si O O O O Si O O O O Hf O O Hf O O O O O O O Hf O O O O O O Hf O O O O Hf O O O Hf Hf O O Hf Hf O O O O O O O O Hf O Hf O Hf Hf O Hf O Hf O Hf O Hf Hf O Hf O O Hf O Hf Hf O O Hf O Hf Ce Ce O O O O Ce B O O O O O O B O Ce B B O O O", "tags": "1110101000100111000001001001111110110001010111110001001000010100101100101222221122111122212121221122121111222111111212221222212121112121222112111111111111111111111111", "positions_angstrom": [[2.484, 5.399, 10.23], [1.898, 8.138, 11.836], [10.217, 1.923, 10.997], [10.174, 3.996, 5.157], [5.992, 1.586, 11.705], [6.128, 1.006, 5.635], [5.658, 1.509, 10.126], [4.032, 7.667, 8.259], [0.287, 7.834, 7.473], [8.171, 8.088, 7.823], [5.358, 0.209, 12.385], [9.475, 1.37, 5.549], [5.433, 10.312, 6.53], [3.184, 4.139, 9.447], [9.803, 8.393, 9.787], [8.893, 10.13, 11.433], [9.619, 8.668, 8.223], [2.504, 10.096, 6.791], [2.319, 4.42, 5.536], [2.261, 8.677, 5.989], [0.765, 8.012, 5.929], [6.819, 7.012, 9.84], [1.303, 0.606, 6.418], [10.314, 9.224, 5.318], [8.313, 7.54, 11.852], [5.412, 8.695, 6.212], [7.575, 3.194, 5.459], [2.279, 5.218, 11.852], [4.645, 9.314, 11.821], [4.651, 4.088, 10.175], [6.788, 7.025, 11.452], [8.77, 1.151, 10.933], [10.221, 4.167, 9.749], [4.936, 7.294, 6.954], [5.079, 4.401, 11.729], [0.675, 3.206, 10.632], [6.409, 2.52, 7.762], [6.594, 1.3, 8.823], [6.242, 6.45, 7.402], [2.088, 2.923, 9.798], [8.523, 5.543, 8.381], [9.439, 8.628, 11.345], [10.264, 0.127, 6.202], [8.109, 1.217, 9.436], [1.153, 4.031, 11.974], [2.076, 4.957, 15.029], [6.283, 5.508, 11.879], [5.638, 8.046, 11.975], [9.132, 2.937, 5.866], [0.816, 5.0, 5.79], [6.099, 10.469, 8.012], [2.214, 8.05, 10.252], [6.217, 2.586, 6.136], [9.75, 4.507, 8.255], [1.826, 6.634, 12.517], [9.269, 3.171, 7.47], [0.504, 5.069, 7.388], [4.152, 6.164, 6.078], [0.719, 6.55, 5.225], [4.382, 9.47, 10.226], [3.755, 4.588, 6.309], [3.726, 4.872, 12.496], [2.544, 9.824, 8.383], [3.454, 4.271, 7.872], [0.374, 8.611, 12.116], [7.463, 6.754, 8.394], [5.439, 2.948, 12.364], [7.605, 1.693, 11.949], [3.888, 0.28, 6.389], [4.923, 3.544, 5.81], [3.313, 8.719, 9.265], [9.679, 10.195, 7.665], [1.362, 0.741, 19.767], [2.753, 2.453, 21.823], [0.027, 2.445, 22.017], [4.157, 7.695, 22.313], [2.785, 0.696, 23.774], [8.037, 0.697, 23.774], [10.36, 4.226, 18.401], [3.888, 7.746, 20.021], [0.021, 5.942, 22.022], [8.031, 4.196, 23.788], [1.336, 4.239, 19.894], [6.63, 0.757, 19.918], [6.646, 4.158, 20.015], [3.861, 5.827, 18.17], [9.404, 4.192, 22.313], [2.781, 4.194, 23.783], [0.346, 0.69, 23.832], [6.945, 8.73, 14.199], [2.745, 5.939, 21.826], [6.319, 9.465, 18.164], [7.994, 5.939, 21.827], [7.765, 5.954, 19.749], [8.004, 2.455, 21.827], [0.028, 9.44, 22.014], [4.466, 9.528, 15.158], [3.154, 8.994, 12.475], [1.495, 2.444, 23.405], [8.034, 7.693, 23.778], [1.355, 7.661, 19.835], [5.593, 7.699, 23.843], [5.244, 7.616, 18.36], [10.374, 0.659, 18.35], [1.197, 9.401, 18.018], [9.167, 4.158, 20.162], [4.157, 4.196, 22.312], [6.746, 2.448, 23.41], [5.274, 9.444, 22.021], [9.163, 5.933, 18.329], [9.147, 0.689, 20.171], [6.647, 7.703, 19.918], [5.253, 7.604, 16.352], [3.884, 4.21, 20.186], [3.772, 9.668, 18.045], [0.343, 7.693, 23.838], [5.21, 4.292, 18.576], [5.597, 0.696, 23.835], [9.409, 7.691, 22.31], [5.59, 4.196, 23.841], [7.748, 9.452, 19.712], [4.163, 0.698, 22.309], [2.782, 7.692, 23.78], [6.741, 5.945, 23.413], [5.278, 2.448, 22.02], [7.845, 2.449, 19.744], [5.27, 5.947, 22.026], [2.505, 9.435, 19.653], [2.752, 9.443, 21.824], [2.479, 5.948, 19.632], [10.338, 7.693, 18.416], [1.309, 2.665, 17.923], [1.494, 9.44, 23.405], [9.143, 9.48, 18.235], [8.004, 9.443, 21.825], [2.471, 2.487, 19.714], [0.34, 4.191, 23.839], [9.414, 0.692, 22.307], [6.744, 9.444, 23.407], [3.891, 0.658, 20.165], [5.2, 3.671, 16.433], [1.49, 5.94, 23.409], [9.14, 7.728, 20.162], [5.181, 0.649, 18.509], [2.784, 3.456, 16.26], [6.927, 10.353, 14.945], [9.092, 10.292, 14.715], [8.008, 2.472, 15.513], [6.385, 5.913, 18.215], [9.237, 2.407, 18.279], [2.462, 10.202, 16.012], [5.863, 2.52, 16.756], [5.561, 1.231, 16.404], [2.943, 7.882, 15.769], [3.893, 2.457, 18.28], [10.115, 7.533, 16.381], [1.172, 5.883, 17.875], [0.846, 9.417, 14.822], [8.954, 3.206, 15.879], [2.739, 1.704, 15.299], [1.072, 6.752, 15.355], [10.301, 10.256, 15.259], [4.306, 8.27, 15.695], [0.183, 0.613, 16.304], [9.884, 4.024, 16.234], [6.483, 2.572, 18.045]]}, "structure_after_r2SCAN": {"cell_angstrom": [10.5, 10.5, 29.0], "elements": "O Si O O Si O O O O O O O Si Si O O Si Si O O Si O O O O O O Si Si O Si Si O Si Si Si O Si O O O Si Si O O O O O Si Si O O Si Si O O O O O O Si O O O O Si O O O O Si O O O O Hf O O Hf O O O O O O O Hf O O O O O O Hf O O O O Hf O O O Hf Hf O O Hf Hf O O O O O O O O Hf O Hf O Hf Hf O Hf O Hf O Hf O Hf Hf O Hf O O Hf O Hf Hf O O Hf O Hf Ce Ce O O O O Ce B O O O O O O B O Ce B B O O O", "tags": "1110101000100111000001001001111110110001010111110001001000010100101100101222221122111122212121221122121111222111111212221222212121112121222112111111111111111111111111", "positions_angstrom": [[2.515, 5.414, 10.199], [1.942, 8.135, 11.876], [10.246, 1.914, 10.96], [10.174, 3.996, 5.157], [6.027, 1.589, 11.712], [6.128, 1.006, 5.635], [5.678, 1.542, 10.126], [4.032, 7.667, 8.259], [0.287, 7.834, 7.473], [8.171, 8.088, 7.823], [5.353, 0.232, 12.33], [9.475, 1.37, 5.549], [5.433, 10.312, 6.53], [3.211, 4.135, 9.446], [9.843, 8.435, 9.779], [8.925, 10.13, 11.456], [9.619, 8.668, 8.223], [2.504, 10.096, 6.791], [2.319, 4.42, 5.536], [2.261, 8.677, 5.989], [0.765, 8.012, 5.929], [6.809, 7.029, 9.834], [1.303, 0.606, 6.418], [10.314, 9.224, 5.318], [8.395, 7.49, 11.773], [5.412, 8.695, 6.212], [7.575, 3.194, 5.459], [2.319, 5.228, 11.81], [4.703, 9.315, 11.83], [4.686, 4.092, 10.155], [6.845, 7.039, 11.45], [8.793, 1.139, 10.911], [10.244, 4.172, 9.742], [4.936, 7.294, 6.954], [5.13, 4.405, 11.703], [0.697, 3.204, 10.621], [6.409, 2.52, 7.762], [6.594, 1.3, 8.823], [6.242, 6.45, 7.402], [2.116, 2.927, 9.8], [8.523, 5.543, 8.381], [9.487, 8.628, 11.344], [10.264, 0.127, 6.202], [8.118, 1.174, 9.414], [1.184, 4.05, 11.959], [2.869, 4.637, 15.203], [6.318, 5.524, 11.862], [5.765, 8.105, 12.027], [9.132, 2.937, 5.866], [0.816, 5.0, 5.79], [6.099, 10.469, 8.012], [2.239, 8.05, 10.282], [6.217, 2.586, 6.136], [9.75, 4.507, 8.255], [1.896, 6.616, 12.541], [9.269, 3.171, 7.47], [0.504, 5.069, 7.388], [4.152, 6.164, 6.078], [0.719, 6.55, 5.225], [4.422, 9.421, 10.23], [3.755, 4.588, 6.309], [3.768, 4.886, 12.45], [2.544, 9.824, 8.383], [3.454, 4.271, 7.872], [0.414, 8.596, 12.114], [7.463, 6.754, 8.394], [5.475, 2.963, 12.373], [7.642, 1.731, 11.899], [3.888, 0.28, 6.389], [4.923, 3.544, 5.81], [3.32, 8.717, 9.276], [9.679, 10.195, 7.665], [2.263, 0.842, 19.733], [3.646, 2.516, 21.823], [0.92, 2.508, 22.018], [5.05, 7.757, 22.313], [3.678, 0.759, 23.774], [8.93, 0.76, 23.774], [11.316, 4.275, 18.477], [4.789, 7.81, 20.052], [0.914, 6.004, 22.022], [8.924, 4.258, 23.789], [2.237, 4.3, 19.952], [7.523, 0.776, 19.859], [7.553, 4.231, 20.027], [4.78, 5.901, 18.22], [10.297, 4.254, 22.313], [3.674, 4.256, 23.784], [1.239, 0.753, 23.833], [7.822, 8.27, 14.232], [3.637, 6.002, 21.826], [7.259, 9.462, 18.051], [8.887, 6.002, 21.828], [8.662, 6.016, 19.748], [8.897, 2.518, 21.828], [0.921, 9.502, 22.014], [5.044, 9.333, 15.001], [3.229, 8.948, 12.5], [2.388, 2.507, 23.406], [8.927, 7.755, 23.779], [2.273, 7.726, 19.851], [6.485, 7.762, 23.843], [6.089, 7.655, 18.398], [11.226, 0.679, 18.384], [2.077, 9.482, 18.059], [10.07, 4.214, 20.163], [5.05, 4.258, 22.313], [7.639, 2.51, 23.41], [6.166, 9.507, 22.021], [10.085, 5.989, 18.343], [10.031, 0.747, 20.159], [7.515, 7.767, 19.922], [5.958, 7.652, 16.36], [4.793, 4.245, 20.166], [4.691, 9.668, 18.041], [1.235, 7.756, 23.838], [6.151, 4.332, 18.562], [6.49, 0.758, 23.836], [10.302, 7.753, 22.31], [6.483, 4.258, 23.842], [8.628, 9.491, 19.716], [5.056, 0.76, 22.309], [3.675, 7.755, 23.78], [7.634, 6.008, 23.413], [6.171, 2.511, 22.02], [8.752, 2.506, 19.739], [6.163, 6.01, 22.027], [3.434, 9.529, 19.658], [3.644, 9.506, 21.825], [3.395, 6.005, 19.662], [11.26, 7.742, 18.457], [2.316, 2.847, 17.874], [2.387, 9.503, 23.405], [10.025, 9.503, 18.26], [8.896, 9.506, 21.826], [3.413, 2.552, 19.702], [1.233, 4.254, 23.839], [10.307, 0.755, 22.308], [7.637, 9.507, 23.407], [4.788, 0.718, 20.147], [6.17, 3.701, 16.46], [2.383, 6.002, 23.41], [10.024, 7.78, 20.169], [6.097, 0.695, 18.424], [3.948, 3.112, 16.198], [7.534, 9.608, 15.434], [9.527, 10.491, 14.993], [8.444, 2.878, 15.911], [7.305, 5.988, 18.195], [10.179, 2.491, 18.27], [2.947, 9.921, 15.869], [7.118, 2.599, 16.641], [6.606, 1.274, 16.419], [3.615, 7.629, 15.659], [4.847, 2.467, 18.276], [11.16, 7.697, 16.399], [2.061, 5.95, 17.915], [1.283, 9.732, 14.569], [9.507, 3.537, 16.13], [3.649, 1.354, 15.319], [1.773, 6.302, 15.527], [10.813, 10.454, 15.266], [4.924, 8.116, 15.618], [0.892, 0.667, 16.344], [10.552, 4.268, 16.225], [7.446, 2.64, 18.103]]}, "run_times": ["melt and quench of 2 cells with the learned potential PET-MAD, 64 runs (166 atoms): 3,548 to 6,232 s each on 4 vCPUs (AMD EPYC, Intel Xeon).", "r²SCAN relaxation, 127 runs (166 atoms): 503 to 9,206 s each on 16 vCPUs (AMD EPYC, Intel Xeon).", "HSE06 single point, 4 runs (166 atoms): 653 to 1,732 s each on 16 vCPUs (AMD EPYC, Intel Xeon)."]}